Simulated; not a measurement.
{"formula": "AgCo2F6", "space_group": "P-1", "property": "Bader charges", "method": {"name": "r²SCAN+U (U = 2.3 eV on Co), with Bader's analysis of the density", "program": "our DFT code", "known_error": "In our tests on over 100 crystals, our DFT code's and VASP's mean charges of an element differed by 0.01 e in the median, and by about 0.3 e at most, in perchlorates, where our DFT code's match a calculation with all the electrons."}, "notes": ["A Bader charge is not an oxidation state: in a salt it's usually smaller, and in an alloy it also counts how the atoms share the space.", "Our own script averages the atoms' charges, and gives any maximum of the density on a bond between two like atoms of a non-metal or metalloid to those atoms.", "The remaining notes are on the crystal's structure and ground state.", "r²SCAN+U can choose the wrong magnetic order, or give one to a crystal that really has none."], "caution": "The crystal's structure or ground state is in some doubt; see the notes after the results.", "values": {"mean_charges_e": {"Ag": 1.22, "Co": 1.6, "F": -0.74}, "mean_basin_volumes_Å3": {"Ag": 16.1, "Co": 8.9, "F": 13.5}}, "structure": {"cell": {"a": 4.713, "b": 5.225, "c": 5.282, "alpha": 117.65, "beta": 92.86, "gamma": 90.95}, "sites": [["Ag", "1a", 0, 0, 0], ["Co", "2i", 0.4985, 0.6647, 0.3298], ["F", "2i", 0.2708, 0.9916, 0.3416], ["F", "2i", 0.275, 0.3387, 0.9862], ["F", "2i", 0.2795, 0.6357, 0.6308]], "relaxed_in": "r²SCAN+U (U = 2.3 eV on Co)", "starting_structure": "a calculated one from the Alexandria database"}, "ground_state": {"method": "r²SCAN+U", "program": "our DFT code", "energy_above_hull_meV_per_atom": 38, "magnetic_order": "antiferromagnetic"}, "notes_on_the_results": {"notes": ["The remaining notes are on the crystal's structure and ground state.", "The crystal's relaxation began in space group P-31m with 9 atoms in the primitive cell, and didn't keep that symmetry.", "The crystal has moments on Ag, which has no U, and in our tests on such compounds so narrow a gap in r²SCAN+U was typically a seventh of HSE06's."]}, "run_times": {"this_property": ["Our DFT code, r²SCAN+U single point with Bader charges (18 atoms, 384 k-points, spin-polarised): 1.7 min on 16 vCPUs (AMD EPYC)."]}}